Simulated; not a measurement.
{"formula": "CaMn2Bi2", "space_group": "P2_1/m", "property": "altermagnetism and spin splitting", "method": {"name": "r²SCAN", "program": "dft", "known_error": "Its classing of a given order agreed with a second analysis for all 137 antiferromagnets in our tests, so it is as sure as the calculated order and structure."}, "notes": ["The values leave out spin–orbit coupling.", "The remaining notes are on the crystal's structure and ground state.", "Without spin–orbit coupling, the gap in r²SCAN of a compound of Pb, Bi or Po can be far wider than the real one, as it is in PbTe and Bi₂Te₃.", "With spin–orbit coupling a gap in r²SCAN is usually too narrow, so it needn't be nearer the real one than the gap without.", "r²SCAN can choose the wrong magnetic order, or give one to a crystal that really has none."], "values": {"is_altermagnet": false, "largest_spin_moment_within_a_sphere_μB": 4.36}, "measured": ["Measured on CaMn2Bi2 (trigonal CaAl2Si2-type, P-3m1): ordered moment 3.85 μB (for Mn, neutron diffraction).", "Measured on CaMn2Bi2 (P-3m1): ordered moment 3.85 μB (for Mn, at 5 K, by neutron diffraction, on a powder)."], "structure": {"cell": {"a": 7.609, "b": 4.389, "c": 7.949, "beta": 93.73}, "sites": [["Ca", "2e", 0.0162, 0.25, 0.2475], ["Mn", "2e", 0.4961, 0.25, 0.1825], ["Mn", "2e", 0.6205, 0.25, 0.579], ["Bi", "2e", 0.2603, 0.25, 0.6115], ["Bi", "2e", 0.7373, 0.25, 0.9193]], "relaxed_in": "r²SCAN", "starting_structure": "a calculated one from the Open Quantum Materials Database"}, "ground_state": {"method": "r²SCAN", "program": "dft", "energy_above_hull_meV_per_atom": 33, "magnetic_order": "antiferromagnetic"}, "notes_on_the_results": {"notes": ["In the calculated order, spins are opposed in all of the Mn1–Mn2 pairs at 3.07 Å and in all of the Mn2–Mn2 pairs at 3.08 Å. An element's sites are numbered as they come in the structure. The real crystal's pattern can be another.", "It isn't an altermagnet, since an inversion takes one spin's atoms to the other's, which makes the two spins' bands the same at every k-point. None of the orders that were searched is one.", "The remaining notes are on the crystal's structure and ground state.", "The crystal lies 33 meV per atom above another structure of this formula, one from the Materials Project in space group P-3m1."]}}